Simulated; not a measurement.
{"formula": "Cu2CrS4", "space_group": "P-42m", "property": "infrared spectrum", "method": {"name": "r²SCAN+rVV10, from the harmonic vibrations at Γ and the Born charges, with the response to a field in r²SCAN", "program": "dft", "known_error": "In our tests of r²SCAN on 200 measured infrared and Raman lines of 41 crystals, half of the frequencies were within 1.6% and nine in ten within 7%, soft ones worst, but no intensity was compared with a measurement."}, "notes": ["By symmetry, the optical modes are 2A1 + B1, seen in Raman spectra alone; 3B2 + 5E, seen in both Raman and infrared spectra; and 2A2, seen in neither.", "Only a few kinds of bond are examined in naming a mode's motion, so it may also stretch others.", "The lines are at their harmonic, transverse frequencies. Stability away from Γ wasn't calculated. Intensities are areas, averaged over directions and for a mole of the formula as it's written. A relative one has the largest as 100, and is null where symmetry forbids the line. Brackets give the direction of the field that is absorbed. Only the main shares of the kinetic energy are given.", "The remaining notes are on the crystal's structure and ground state.", "r²SCAN+rVV10 puts Cu's and Ag's filled d levels too high, so such a compound's gap is typically 0.6 to 1.1 eV too narrow, and can close."], "structure": {"cell": {"a": 5.207, "c": 5.124}, "sites": [["Cu", "2e", 0.5, 0, 0], ["Cr", "1a", 0, 0, 0], ["S", "4n", 0.2301, 0.2301, 0.2503]], "relaxed_in": "r²SCAN+rVV10", "starting_structure": "a calculated one, made by putting other elements into a structure from the Materials Project or the Crystallography Open Database and relaxing it with the learned potential PET-OMat"}, "values": {"infrared_active_lines": 8, "strongest_line_cm-1": 481, "its_intensity_km_per_mol": 431, "total_intensity_km_per_mol": 681, "highest_polar_longitudinal_frequency_cm-1": 491, "lines": [{"frequency_cm-1": 97, "symmetry": "A2", "relative_intensity": null, "raman_active": false, "kinetic_energy": "Cu 79%, S 21%"}, {"frequency_cm-1": 106, "symmetry": "E (⊥ c)", "relative_intensity": 0, "raman_active": true, "kinetic_energy": "Cu 57%, S 40%"}, {"frequency_cm-1": 161, "symmetry": "B2 (∥ c)", "relative_intensity": 5, "raman_active": true, "kinetic_energy": "S 45%, Cr 35%, Cu 20%"}, {"frequency_cm-1": 214, "symmetry": "E (⊥ c)", "relative_intensity": 0, "raman_active": true, "kinetic_energy": "Cu 60%, S 39%"}, {"frequency_cm-1": 241, "symmetry": "B2 (∥ c)", "relative_intensity": 3, "raman_active": true, "kinetic_energy": "S 61%, Cu 37%", "motion": "stretches Cu–S"}, {"frequency_cm-1": 249, "symmetry": "A1", "relative_intensity": null, "raman_active": true, "kinetic_energy": "S 100%"}, {"frequency_cm-1": 250, "symmetry": "E (⊥ c)", "relative_intensity": 7, "raman_active": true, "kinetic_energy": "S 54%, Cu 27%, Cr 19%", "motion": "stretches Cu–S"}, {"frequency_cm-1": 296, "symmetry": "A2", "relative_intensity": null, "raman_active": false, "kinetic_energy": "S 79%, Cu 21%", "motion": "stretches Cu–S"}, {"frequency_cm-1": 319, "symmetry": "E (⊥ c)", "relative_intensity": 20, "raman_active": true, "kinetic_energy": "S 81%", "motion": "stretches Cu–S"}, {"frequency_cm-1": 337, "symmetry": "B1", "relative_intensity": null, "raman_active": true, "kinetic_energy": "S 100%", "motion": "stretches Cu–S"}, {"frequency_cm-1": 426, "symmetry": "A1", "relative_intensity": null, "raman_active": true, "kinetic_energy": "S 100%", "motion": "stretches Cr–S"}, {"frequency_cm-1": 480, "symmetry": "B2 (∥ c)", "relative_intensity": 22, "raman_active": true, "kinetic_energy": "S 53%, Cr 45%", "motion": "stretches Cr–S"}, {"frequency_cm-1": 481, "symmetry": "E (⊥ c)", "relative_intensity": 100, "raman_active": true, "kinetic_energy": "Cr 53%, S 44%", "motion": "stretches Cr–S"}]}, "ground_state": {"method": "r²SCAN+rVV10", "program": "dft", "energy_above_hull_meV_per_atom": 153, "magnetic_order": "none"}, "notes_on_the_results": {"notes": ["The Born charges, as means over directions and each element's atoms, are −0.02 for Cu, 1.46 for Cr and −0.36 for S. A line's dipole needn't follow from the mean Born charges, since their principal values run from −0.53 to 0.25 for Cu, from 0.98 to 1.70 for Cr and from −1.96 to 0.52 for S.", "The remaining notes are on the crystal's structure and ground state.", "Another structure of this formula, one built by analogy with a form of Cu₂WS₄, in space group I-42m, lies 7 meV per atom below the crystal."]}, "run_times": {"this_property": ["r²SCAN+rVV10 finite-difference Γ-point phonons with their ground state (7 atoms, 250 k-points): 69 s on 16 vCPUs (Intel Xeon).", "r²SCAN DFPT permittivity and Born charges with their ground state (7 atoms, 250 k-points, further k-points of its own for the field's response): 45 s on 4 vCPUs (Intel Xeon 6975P-C).", "Together these used 21 vCPU-minutes."]}}